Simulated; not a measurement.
{"formula": "AgGa3Al12", "space_group": "P4/mmm", "property": "electric field gradients and quadrupole couplings", "method": {"name": "r²SCAN", "program": "dft", "known_error": "In our tests on 74 crystals, 83 quadrupole couplings of various elements lay typically 10% from the measured ones, and within 25% four times in five, though small ones can be far off."}, "notes": ["The gradients are for atoms at rest. Vzz is the tensor's principal value of largest size. A coupling is the size of eQVzz/h, for the isotope's tabulated quadrupole moment Q (Stone, IAEA, INDC(NDS)-0833, 2021). A site's number counts its element's sites in the structure's order."], "caution": "Some of these results are doubtful; see the notes after them.", "structure": {"cell": {"a": 4.919, "c": 11.04}, "sites": [["Ag", "1a", 0, 0, 0], ["Ga", "1b", 0, 0, 0.5], ["Ga", "2g", 0, 0, 0.2508], ["Al", "1c", 0.5, 0.5, 0], ["Al", "1d", 0.5, 0.5, 0.5], ["Al", "2h", 0.5, 0.5, 0.2493], ["Al", "4i", 0, 0.5, 0.1255], ["Al", "4i", 0, 0.5, 0.3742]], "relaxed_in": "r²SCAN", "starting_structure": "a calculated one from the Alexandria database"}, "values": {"sites": {"Ag": {"Vzz_1e21_V_per_m2": -1.4, "asymmetry": 0.0}, "Ga1": {"Vzz_1e21_V_per_m2": 0.48, "asymmetry": 0.0, "isotope": "69Ga", "quadrupole_coupling_size_MHz": 1.98, "highest_NQR_line_MHz": 0.99}, "Ga2": {"Vzz_1e21_V_per_m2": -1.3, "asymmetry": 0.0, "isotope": "69Ga", "quadrupole_coupling_size_MHz": 5.36, "highest_NQR_line_MHz": 2.68}, "Al1": {"Vzz_1e21_V_per_m2": -0.99, "asymmetry": 0.0, "Vzz_axis": "along c (towards a neighbouring Al)", "isotope": "27Al", "quadrupole_coupling_size_MHz": 3.51, "highest_NQR_line_MHz": 1.05}, "Al2": {"Vzz_1e21_V_per_m2": -0.56, "asymmetry": 0.0, "Vzz_axis": "along c (towards a neighbouring Al)", "isotope": "27Al", "quadrupole_coupling_size_MHz": 1.97, "highest_NQR_line_MHz": 0.592}, "Al3": {"Vzz_1e21_V_per_m2": -0.59, "asymmetry": 0.0, "Vzz_axis": "along c (towards a neighbouring Al)", "isotope": "27Al", "quadrupole_coupling_size_MHz": 2.09, "highest_NQR_line_MHz": 0.628}, "Al4": {"Vzz_1e21_V_per_m2": 1.45, "asymmetry": 0.62, "Vzz_axis": "at right angles to c", "isotope": "27Al", "quadrupole_coupling_size_MHz": 5.16, "highest_NQR_line_MHz": 1.45}, "Al5": {"Vzz_1e21_V_per_m2": 1.15, "asymmetry": 0.52, "Vzz_axis": "at right angles to c", "isotope": "27Al", "quadrupole_coupling_size_MHz": 4.06, "highest_NQR_line_MHz": 1.16}}}, "ground_state": {"method": "r²SCAN", "program": "dft", "energy_above_hull_meV_per_atom": 129, "magnetic_order": "none"}, "notes_on_the_results": {"notes": ["At Al1, a coarser mesh of k-points changes the gradient by 9%.", "At Al2, a coarser mesh of k-points changes the gradient by 13%.", "By Löwdin's projections, Al1's p orbital along the axis of Vzz holds 0.71 electrons, and the two across it 0.69 each on average; Al4's p orbital along the axis of Vzz holds 0.68 electrons, and the two across it 0.69 each on average; Al5's p orbital along the axis of Vzz holds 0.60 electrons, and the two across it 0.67 each on average. These counts move charge from anions to cations, so they compare only between sites with like neighbours, and to about 0.03 electron. In our tests an imbalance of under 0.2 electron followed the gradient poorly.", "At Ag, Ga1 and Ga2, a coarser mesh of k-points may change the gradient by up to a quarter, or by 0.04 × 10²¹ V/m² where it is small."]}, "run_times": {"this_property": ["r²SCAN single point with electric field gradients (16 atoms, 648 k-points): 6 s on 16 vCPUs (AMD EPYC).", "r²SCAN single point with electric field gradients (16 atoms, 300 k-points): 25 s on 4 vCPUs (Intel Xeon).", "r²SCAN single point (16 atoms, 784 k-points): 12 s on 16 vCPUs (AMD EPYC).", "Together these used 6.5 vCPU-minutes."]}}